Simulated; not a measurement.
{"property": "formation energy and charge levels of a defect in a 2D semiconductor or insulator", "host": "monolayer MoS₂ (2H)", "formula": "MoS2", "defect": "Ta on a site of Mo beside a vacancy on a site of S", "symbol": "Ta_Mo–v_S", "series": ["Atoms on a site of Mo, beside a vacancy on a site of S, in monolayer MoS₂, with what is put in changing", "Monolayers with Ta on the site of a cation beside a vacancy on the site of an anion, with the host changing"], "method": "Plane-wave PAW DFT in our DFT code, on a free-standing monolayer that repeats only in its plane, with no symmetry and no vibrations. r²SCAN+rVV10 made 65 rough relaxations in a cell of 48 sites at one k-point, from different sites, remade bonds, random moves and net spins, and from the lowest neutral shapes among 120 relaxations in the learned potential PET-MAD and in another. r²SCAN+rVV10 relaxed the lowest few at each charge in the main cell of 108 sites at Γ, and HSE06, which has no dispersion here, relaxed the lowest few of those, and each charge's shape at the next. r²SCAN+rVV10 also tried HSE06's lowest. rev-vdW-DF2 relaxed only r²SCAN+rVV10's lowest, or failing that HSE06's. Each of these three functionals has its own lattice, which is held. Forces were brought under 0.025 eV/Å. The charges from −2 to +2 were tried. The screened hybrid is a single point on HSE06's structure. It is r²SCAN with a share of exact exchange that follows the sheet's calculated screening, from 6% at short range to 100% at long range. Spin–orbit coupling is only in the values that name it, which are single points with any moment along the normal. Each listed charge's lowest state in the main cell was tested by our DFT code's search for lower electronic states. A charged cell is corrected to a lone defect by our own form of the dielectric-slab correction (after Komsa and others, Phys. Rev. X 4, 031044), with r²SCAN+rVV10's static polarisabilities and the far atoms' potentials.", "lab_check_and_known_error": "This kind missed its lab check for levels, sites and ionisation energies, and passed it for the type of doping. The levels were measured by tunnelling in Mo and W dichalcogenides on substrates, while these sheets are free, and are themselves uncertain by 0.1 to 0.35 eV. With spin–orbit shifts added, HSE06's one-electron levels missed 21 measured depths by 0.30 eV on average (14% of the gap, against a mark of 10%), mostly by being shallower, and ordered 87% of clearly different pairs rightly. Its charge transition levels missed 12 by 0.29 eV (15%), the screened hybrid's by 0.27 (14%), and both ordered only 55% rightly. HSE06 had the measured type of doping in 24 of 26 cases, and the site, shape or spin in 10 of 14, some of them measured on thicker crystals, and two hosts' ionisation energies missed by 3% on average. Before doubtful measurements were set aside those were 25 of 29, 10 of 15 and, for three hosts, 6%. No formation energy was checked against a measurement. In r²SCAN+rVV10, and mostly in Mo and W dichalcogenides, a cell about twice as large moved formation energies and levels by 0.02 eV on average (under 1% of the mean energy or gap), though a shallow carrier's can move by 0.2. In that functional VASP repeated 49 formation energies to 0.02 eV on average (0.7% of their mean size), and 99 levels to under 0.01 eV (0.3% of the gap). In 59 cases from across this kind, a search with three times the starts found an HSE06 state that was over 0.1 eV lower (4% of a typical gap) at 10 of 195 charges, by up to 0.85 eV, though at none in a Mo or W dichalcogenide.", "definitions": "A defect counts as named while its guests stay near their sites and no other atom leaves its own by most of a bond. Other defects of the same atoms, such as swaps, weren't searched in full. Charge transition levels are thermodynamic, between the lowest shapes and spins found at each charge, and include the weakly screened energy of charging a sheet in vacuum. Of the band gaps, only the screened hybrid's and G₀W₀'s have that energy too, so a level just beyond another method's edge (a negative depth) can be inside a free sheet's gap. The screened hybrid's depths can be a few tenths of an eV too large, as its gap is mostly wider than G₀W₀'s and lacks spin–orbit coupling. A substrate or a dielectric would narrow the gap, and make donors and acceptors shallower. A carrier spreads over the cell if its mean weight on the outer half of the atoms is over 60% of that on all. A charge that is only such a carrier isn't counted, and a method that doesn't hold a charge has no value for its levels. A defect that is positive at mid-gap acts as a donor, and one that is negative as an acceptor, while a neutral one may still be a deep trap. There two charges are given where a level lies within 0.1 eV, and a neutral defect's spread carrier counts as given up. The screening length is 2π times the in-plane polarisability. One-electron levels are Kohn–Sham eigenvalues above that method's valence band, aligned by the far atoms with no charge correction. They're among the ten bands on either side of the last filled one, less those that spread over the cell. Without spin or spin–orbit coupling each holds two electrons. HSE06's solid reservoirs have r²SCAN+rVV10's cells, which are scaled to its own minimum unless they hold layers, chains or molecules. In a limit that is rich in one of the host's elements, the monolayer sets the other's, and no further compound is considered. A method in which the monolayer is unstable against its elements has no such limits. Heights count from the bent sheet, and nearest atoms are in Å from the defect's middle, with z along the normal. Moments are Hirshfeld's. A small v is a vacancy.", "notes": ["Ta_Mo–v_S(+1) has another spin within 0.05 eV in HSE06, so its spin is undecided.", "At the charge +2, HSE06 didn't hold a further hole at the defect.", "In HSE06 the level to the charge -2 lies well inside the conduction band, and isn't listed.", "In the screened hybrid the charge +1 is stable over less than 0.15 eV, which is within the method's error."], "host_values": {"lattice_constants_Å": {"HSE06": [3.15], "r²SCAN+rVV10": [3.172], "rev-vdW-DF2": [3.17]}, "bonds_in_HSE06_Å": {"Mo–S": [2.39]}, "band_gap_eV": {"HSE06": 2.22, "screened hybrid": 2.75, "r²SCAN+rVV10": 1.77, "rev-vdW-DF2": 1.73, "r²SCAN+rVV10 with spin–orbit coupling": 1.73, "G₀W₀ from r²SCAN, on HSE06's structure": 2.49}, "valence_band_from_the_vacuum_eV": {"HSE06": -6.38, "screened hybrid": -6.66, "r²SCAN+rVV10": -6.16, "rev-vdW-DF2": -6.16, "r²SCAN+rVV10 with spin–orbit coupling": -6.12}, "static_screening_length_in_r²SCAN+rVV10_Å": 42.2, "formation_energy_eV_per_formula_unit": {"HSE06": -2.92, "r²SCAN+rVV10": -2.78, "rev-vdW-DF2": -2.68}}, "formation_energy_when_neutral_eV": {"from bcc Ta, bcc Mo and α-S": {"HSE06": 2.36, "r²SCAN+rVV10": 2.48, "rev-vdW-DF2": 2.55}, "on the two limits": "They are lower bounds, since a guest's own compounds with the host's elements may form first, which can raise them by several eV.", "Mo-rich, with Ta from bcc Ta": {"HSE06": 0.9, "r²SCAN+rVV10": 1.09, "rev-vdW-DF2": 1.22}, "S-rich, with Ta from bcc Ta": {"HSE06": -0.56, "r²SCAN+rVV10": -0.29, "rev-vdW-DF2": -0.12}}, "energy_to_part_it_into_its_two_neutral_defects_eV": {"HSE06": 0.23, "r²SCAN+rVV10": 0.13, "rev-vdW-DF2": 0.08}, "charge_with_the_Fermi_level_at_mid_gap": {"HSE06": "-1", "screened hybrid": "-1", "r²SCAN+rVV10": "-1", "rev-vdW-DF2": "-1"}, "charges_stable_within_the_gap": {"HSE06": [0, -1], "screened hybrid": [1, 0, -1]}, "charge_transition_levels": [{"transition": "(+1/0)", "from_the_vacuum_eV": {"HSE06": -6.55, "screened hybrid": -6.53, "r²SCAN+rVV10": -6.42, "rev-vdW-DF2": -6.45, "r²SCAN+rVV10 with spin–orbit coupling": -6.41}, "above_the_valence_band_eV": {"HSE06": -0.17, "screened hybrid": 0.13, "r²SCAN+rVV10": -0.26, "rev-vdW-DF2": -0.29, "r²SCAN+rVV10 with spin–orbit coupling": -0.29}, "below_the_conduction_band_eV": {"HSE06": 2.4, "screened hybrid": 2.62, "r²SCAN+rVV10": 2.03, "rev-vdW-DF2": 2.02, "r²SCAN+rVV10 with spin–orbit coupling": 2.02}}, {"transition": "(0/-1)", "from_the_vacuum_eV": {"HSE06": -5.53, "screened hybrid": -5.55, "r²SCAN+rVV10": -5.52, "rev-vdW-DF2": -5.62, "r²SCAN+rVV10 with spin–orbit coupling": -5.52}, "above_the_valence_band_eV": {"HSE06": 0.84, "screened hybrid": 1.11, "r²SCAN+rVV10": 0.64, "rev-vdW-DF2": 0.54, "r²SCAN+rVV10 with spin–orbit coupling": 0.61}, "below_the_conduction_band_eV": {"HSE06": 1.38, "screened hybrid": 1.65, "r²SCAN+rVV10": 1.13, "rev-vdW-DF2": 1.18, "r²SCAN+rVV10 with spin–orbit coupling": 1.12}}], "agreement_of_the_methods": "HSE06, r²SCAN+rVV10 and rev-vdW-DF2 agree on the sign of the formation energy from the elements, and span 0.19 eV, or 7% of the largest. HSE06, screened hybrid, r²SCAN+rVV10 and rev-vdW-DF2 agree on its charge at mid-gap. From the vacuum, the 4 functionals' (+1/0) levels span 0.13 eV, or 6% of HSE06's gap. From the vacuum, the 4 functionals' (0/-1) levels span 0.10 eV, or 5% of HSE06's gap.", "states": [{"charge": 1, "method": "HSE06", "net_spin_μB": 2, "structure": "One Ta lies 0.08 Å along the normal from a site of Mo, with 5 S at 2.37, 2.41 (×2) and 2.43 (×2) Å and 6 Mo at 3.15 (×4) and 3.23 (×2) Å. A site of S is empty, and around it Mo–Mo is 3.19 Å, against 3.15 Å in the perfect sheet. The two sites are 2.39 Å apart.", "largest_moments_μB": ["Ta 0.31", "Mo 0.30", "Mo 0.30", "Mo 0.29", "Mo 0.29", "S 0.09"], "Bader_charges_e": ["Ta +1.78"], "one_electron_levels_in_the_gap_eV": {"HSE06": ["1.45: up, empty, 68% on Mo, 29% on S", "1.99: up, empty, 44% on Mo, 32% on S, 23% on Ta", "0.42: down, empty, 54% on Mo, 35% on S, 11% on Ta", "0.74: down, empty, 54% on Mo, 31% on S, 14% on Ta", "1.90: down, empty, 69% on Mo, 28% on S", "2.22: down, empty, 57% on Mo, 29% on S, 14% on Ta"], "r²SCAN+rVV10 with spin–orbit coupling": ["0.08: empty", "0.33: empty", "1.01: empty", "1.34: empty", "1.54: empty", "1.70: empty"]}, "charge_correction_eV": 0.75, "nearest_atoms": ["Ta 0.00 -0.89 -0.13", "S -1.57 -1.80 1.48", "S 1.57 -1.80 1.48", "S 0.00 0.96 -1.61", "S 1.60 -1.88 -1.63", "S -1.60 -1.88 -1.63", "Mo -1.60 1.83 -0.10", "Mo 1.60 1.83 -0.10", "S -1.55 3.57 1.50", "S 3.10 0.91 1.49", "S 1.55 3.57 1.50", "S -3.10 0.91 1.49", "Mo 3.15 -0.89 -0.06", "Mo -3.15 -0.89 -0.06", "Mo 1.62 -3.68 -0.02", "Mo -1.62 -3.68 -0.02"], "next_states_found": [{"higher_by_eV": {"HSE06": 0.01}, "net_spin_μB": 0, "structure": "One Ta lies 0.07 Å along the normal from a site of Mo, with 5 S at 2.38, 2.41 (×3) and 2.43 Å and 6 Mo at 3.15 (×4) and 3.23 (×2) Å. A site of S is empty, and around it Mo–Mo is 3.19 Å, against 3.15 Å in the perfect sheet. The two sites are 2.39 Å apart. Its moments are opposed (a broken-symmetry state), so this isn't a true gap between multiplets."}, {"higher_by_eV": {"HSE06": 0.13}, "net_spin_μB": 0, "structure": "One Ta lies 0.12 Å along the normal and 0.17 Å sideways from a site of Mo, with 5 S at 2.33, 2.38 (×2) and 2.40 (×2) Å and 6 Mo at 3.05 (×2), 3.16 (×2) and 3.41 (×2) Å. A site of S is empty, and around it Mo–Mo is 3.36 Å, against 3.15 Å in the perfect sheet. The two sites are 2.39 Å apart."}]}, {"charge": 0, "method": "HSE06", "net_spin_μB": 1, "structure": "One Ta lies 0.08 Å along the normal from a site of Mo, with 5 S at 2.40 (×3) and 2.42 (×2) Å and 6 Mo at 3.15 (×4) and 3.19 (×2) Å. A site of S is empty, and around it Mo–Mo is 3.18 Å, against 3.15 Å in the perfect sheet. The two sites are 2.39 Å apart.", "largest_moments_μB": ["Mo 0.31", "Mo 0.31", "Ta 0.18", "S 0.08"], "Bader_charges_e": ["Ta +1.77"], "one_electron_levels_in_the_gap_eV": {"HSE06": ["1.53: up, empty, 68% on Mo, 28% on S", "2.12: up, empty, 45% on Mo, 33% on S, 22% on Ta", "0.86: down, empty, 55% on Mo, 31% on S, 14% on Ta", "1.98: down, empty, 70% on Mo, 27% on S"], "r²SCAN+rVV10 with spin–orbit coupling": ["0.36: empty", "1.07: empty", "1.38: empty", "1.63: empty"]}, "nearest_atoms": ["Ta 0.00 -0.92 -0.12", "S 1.57 -1.77 1.50", "S -1.57 -1.77 1.50", "S 0.00 0.96 -1.60", "S 1.60 -1.85 -1.65", "S -1.60 -1.85 -1.65", "Mo -1.59 1.85 -0.09", "Mo 1.59 1.85 -0.09", "S 1.55 3.60 1.50", "S -1.55 3.60 1.50", "S 3.10 0.93 1.49", "S -3.10 0.93 1.49", "Mo 1.58 -3.64 -0.02", "Mo 3.15 -0.87 -0.06", "Mo -3.15 -0.87 -0.06", "Mo -1.58 -3.64 -0.03"]}, {"charge": -1, "method": "HSE06", "net_spin_μB": 0, "structure": "One Ta lies 0.06 Å along the normal and 0.07 Å sideways from a site of Mo, with 5 S at 2.41 (×3) and 2.43 (×2) Å and 6 Mo at 3.06 (×2), 3.15 (×2) and 3.21 (×2) Å. A site of S is empty, and around it Mo–Mo is 3.04 Å, against 3.15 Å in the perfect sheet. The two sites are 2.39 Å apart.", "Bader_charges_e": ["Ta +1.73"], "one_electron_levels_in_the_gap_eV": {"HSE06": ["0.02: filled, 53% on Mo, 37% on S, 10% on Ta", "0.20: filled, 59% on Mo, 33% on S, 9% on Ta", "2.10: empty, 70% on Mo, 26% on S"], "r²SCAN+rVV10 with spin–orbit coupling": ["0.06 (×2): filled", "0.11 (×2): filled", "0.17 (×2): filled", "1.56 (×2): empty"]}, "charge_correction_eV": 0.76, "nearest_atoms": ["Ta 0.00 -0.88 -0.12", "S 1.56 -1.79 1.50", "S -1.56 -1.79 1.50", "S 0.00 0.91 -1.73", "S 1.59 -1.88 -1.64", "S -1.59 -1.88 -1.64", "Mo 1.52 1.78 -0.13", "Mo -1.52 1.78 -0.13", "S 3.05 0.88 1.47", "S -3.05 0.88 1.47", "S -1.52 3.53 1.48", "S 1.52 3.53 1.48", "Mo -3.14 -0.92 -0.07", "Mo 3.14 -0.92 -0.06", "Mo 1.58 -3.67 -0.02", "Mo -1.57 -3.67 -0.03"]}], "run_times": ["r²SCAN+rVV10 single point in our DFT code (48 atoms): 16 s on 4 vCPUs (AMD EPYC).", "r²SCAN+rVV10 rough relaxations of the search, up to eight in turn, in our DFT code, 14 runs (47 atoms): 57 to 2,104 s each on 4 vCPUs (AMD EPYC, Intel Xeon).", "relaxations with a learned potential, and not DFT (47 atoms): 9 s on one shared H100.", "relaxations with the learned potential PET-MAD, and not DFT (47 atoms): 141 s on 16 vCPUs (AMD EPYC).", "r²SCAN+rVV10 single point in our DFT code, 6 runs (107 to 108 atoms): 25 to 74 s each on 16 vCPUs (AMD EPYC, Intel Xeon).", "r²SCAN+rVV10 relaxation in our DFT code, 9 runs (107 atoms): 50 to 253 s each on 16 vCPUs (AMD EPYC).", "HSE06 single point in our DFT code (108 atoms): 13 s on one H200.", "HSE06 relaxation in our DFT code, 5 runs (107 atoms): 11 to 17 s each on one H200.", "HSE06 relaxation in our DFT code, 2 runs (107 atoms): 286 to 1,117 s each on 16 vCPUs (AMD EPYC, Intel Xeon).", "HSE06 search for a lower electronic state in our DFT code, 3 runs (107 atoms): 29 to 37 s each on one H200.", "r²SCAN+rVV10 search for a lower electronic state in our DFT code, 5 runs (107 atoms): 214 to 403 s each on 16 vCPUs (AMD EPYC, Intel Xeon 6975P-C).", "screened hybrid single point in our DFT code (108 atoms): 22 s on one H200.", "screened hybrid single point with a search for a lower electronic state in our DFT code, 3 runs (107 atoms): 31 to 94 s each on one H200.", "rev-vdW-DF2 single point in our DFT code (108 atoms): 21 s on 16 vCPUs (AMD EPYC).", "rev-vdW-DF2 relaxation with a search for a lower electronic state in our DFT code, 4 runs (107 atoms): 60 to 374 s each on 16 vCPUs (AMD EPYC, Intel Xeon).", "r²SCAN+rVV10 spin–orbit single point in our DFT code (108 atoms): 10 s on one H200.", "r²SCAN+rVV10 spin–orbit single point with a search for a lower electronic state in our DFT code, 3 runs (107 atoms): 16 to 34 s each on one H200.", "HSE06 search for a lower electronic state in our DFT code (107 atoms): 1,102 s on 32 vCPUs (AMD EPYC).", "screened hybrid single point with a search for a lower electronic state in our DFT code (107 atoms): 79 s on one H100.", "r²SCAN+rVV10 spin–orbit single point with a search for a lower electronic state in our DFT code (107 atoms): 32 s on one H100."]}